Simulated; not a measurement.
{"material": "amorphous SiO₂/largely crystalline HfO₂ with an oxide layer of 75% Ti and 25% Lu", "family": "dipole layers between amorphous silica and largely crystalline hafnia", "design": {"dopant": "Ti", "codopant": "Lu", "share": 25}, "added_cations_1e14_per_cm2": {"Lu": 1.81, "Ti": 5.44}, "method": "Learned potentials made this structure. NEP89 quenched the two films, and PET-MAD relaxed them, and then, with every mass set to 25 u, melted the middle of the stack at 5000 K, held it at 3200 K for 4.5 ps, cooled it to 1400 K in 9 ps and then to 100 K, and relaxed it. r²SCAN at 500 eV (PAW, Γ point, dipole correction) then relaxed it for up to 12 steps, towards 0.12 eV/Å. Atoms tagged 0 stayed where the potentials put them, and those tagged 2 moved as one body. The undoped stacks' and crystalline oxides' values were calculated beforehand in the DFT code, with the same PAW files. A threshold shift is the vacuum step of a blank, which is the same stack with a layer of HfO₂, less this stack's.", "check_against_measurements": "This method missed its check: for six elements, differences between mean shifts were 0.32 V off, where 0.25 was allowed and predicting no change gives 0.44. That supports a large change's direction, and not its size. The other quantities are unchecked. No measured shift was compared for Lu. Measured with Ti alone, in other stacks: about +0.25 V for 1 nm of its oxide (Maeng et al., Applied Physics Letters 96, 082905, 2010).", "limits": "There is no silicon channel, gate metal or fixed charge, and the layer was put at the interface by hand. The potentials have no explicit long-range electrostatics. PET-MAD's energies favour large dipoles more than r²SCAN's do, so it probably exaggerates differences between layers. The slab's free faces can set its gap. The melt's height is fixed by an assumed volume for each oxide, which the added thickness mostly repeats.", "note": "This is one small glass. Its step scatters from glass to glass by 0.6 to 1.2 V, depending on the layer, so only the mean of many is a prediction. A state's shares are as the DFT code divides it among the atoms, and another division would give other shares.", "zero_of_the_shifts": "The blank only adds HfO₂ to HfO₂, which should shift nothing, yet its vacuum step lies 0.26 ± 0.05 V from that of the stack with no layer, for an unknown cause. So the zero of these shifts is unsure by about that much, and those from the blank were mostly more negative than the measured ones. This layer's mean shift is negative from the blank and positive from the stack with no layer, so the calculation doesn't show which way it moves a threshold.", "threshold_shift_of_all_cells_V": {"mean": -0.099, "standard_error": 0.064, "cells": 126, "mean_from_the_stack_with_no_layer": 0.167}, "r2SCAN": {"vacuum_step_hafnia_less_silica_eV": -2.459, "slab_gap_eV": 2.538, "highest_filled_state_shares": {"Si": 0.02, "O": 0.93, "Hf": 0.0, "Ti": 0.01, "Lu": 0.03}, "lowest_empty_state_shares": {"Si": 0.0, "O": 0.21, "Hf": 0.05, "Ti": 0.74, "Lu": 0.0}, "threshold_shift_V": 0.618, "largest_force_left_eV_per_angstrom": 0.1, "dopants": {"Lu": {"effective_coordination_number": 3.34, "oxygen_bond_angstrom": 2.118, "share_of_its_oxygens_on_Si": 1.0, "share_of_its_oxygens_on_Hf": 0.0}, "Ti": {"effective_coordination_number": 4.72, "oxygen_bond_angstrom": 1.917, "share_of_its_oxygens_on_Si": 0.37, "share_of_its_oxygens_on_Hf": 0.67}}, "Si_O_Si_bridges": 37, "oxygens_on_one_Si": 22, "O_O_bonds": 0}, "structure_from_the_learned_potentials": {"cell_angstrom": [10.5, 10.5, 29.0], "elements": "Si O O O O Si Si O O O Si O Si O O Si Si O Si Si O O O O O O O Si O O Si O O O O O O O Si O Si Si O O Si O Si O O O O Si O O O O Si O O O Si O O Si O O Si O O Si Si Si O O O O Hf O O Hf Hf O O O O O Hf O O O O O Hf O O O Hf O O O O O O Hf O O Hf Hf Hf O O O O O Hf O O Hf Hf Hf O O Hf O O Hf O O O O Hf Hf O O Hf O Hf O Hf Hf O Hf Hf O O Ti O Lu Ti O O Ti Ti O O O O O O Ti O O O O O Ti Lu", "tags": "11111010010010001101010101001101001111001001101010010010000111100101101111211121121112111212112221221111212212122111111222222121212211222212222211111111111111111111111", "positions_angstrom": [[9.531, 1.659, 12.44], [4.558, 4.333, 11.331], [0.494, 8.299, 11.192], [10.46, 0.354, 12.092], [8.174, 1.188, 13.189], [1.683, 9.349, 5.957], [9.798, 7.508, 10.254], [3.358, 4.165, 8.553], [4.925, 0.256, 5.715], [8.549, 8.529, 10.25], [9.61, 0.079, 6.142], [5.833, 0.377, 8.182], [0.41, 8.506, 15.028], [0.012, 7.313, 8.834], [5.95, 8.423, 5.385], [5.747, 9.278, 8.452], [7.917, 2.05, 10.034], [3.494, 6.58, 12.243], [7.364, 8.308, 6.23], [6.761, 0.369, 13.085], [2.105, 6.207, 7.801], [9.904, 4.325, 15.672], [8.967, 1.576, 5.964], [3.422, 2.579, 12.937], [4.511, 8.769, 7.506], [5.894, 9.038, 10.034], [7.072, 8.589, 7.813], [4.584, 9.181, 5.912], [2.433, 9.872, 11.905], [5.676, 1.237, 12.3], [1.116, 0.447, 8.262], [4.133, 9.226, 13.87], [8.209, 4.13, 6.654], [3.106, 8.949, 5.234], [0.672, 9.584, 16.23], [6.15, 6.352, 11.208], [6.848, 3.192, 10.412], [7.169, 9.401, 12.346], [8.014, 2.541, 6.886], [8.266, 6.064, 8.554], [7.32, 9.442, 10.717], [0.682, 6.831, 7.429], [0.907, 7.991, 6.351], [1.596, 8.366, 13.841], [4.581, 5.992, 11.181], [1.533, 2.036, 8.247], [2.638, 9.603, 13.479], [8.243, 2.182, 8.458], [1.629, 5.383, 10.339], [2.145, 10.183, 7.269], [6.48, 2.259, 6.478], [0.96, 9.906, 11.247], [10.131, 0.107, 7.699], [10.202, 5.732, 6.773], [9.221, 2.388, 11.009], [7.892, 6.78, 6.06], [8.597, 5.654, 7.004], [3.987, 2.076, 7.287], [8.492, 9.428, 5.822], [9.506, 6.21, 11.164], [3.329, 3.329, 14.375], [3.966, 6.342, 9.691], [10.224, 2.751, 13.431], [5.31, 1.259, 6.919], [0.48, 10.253, 5.263], [3.63, 2.024, 9.954], [3.064, 2.584, 8.485], [1.138, 10.401, 9.755], [0.697, 7.024, 15.685], [2.675, 5.5, 9.12], [8.752, 5.366, 16.24], [0.373, 3.288, 14.823], [1.888, 0.494, 17.996], [3.678, 2.674, 19.893], [1.938, 9.278, 21.952], [2.074, 0.337, 14.328], [7.646, 8.286, 14.655], [1.79, 5.81, 18.437], [8.937, 9.278, 21.951], [5.427, 6.879, 19.667], [0.135, 4.186, 18.558], [3.689, 8.952, 23.765], [5.262, 8.41, 18.332], [1.9, 3.238, 18.222], [7.245, 4.721, 16.479], [1.934, 1.305, 21.751], [9.019, 6.874, 19.58], [0.357, 7.938, 19.803], [3.769, 5.451, 20.1], [5.438, 4.026, 21.951], [3.62, 7.993, 20.045], [8.938, 4.03, 21.954], [3.688, 4.244, 18.483], [5.486, 0.292, 18.197], [3.687, 1.259, 23.705], [0.186, 6.511, 23.715], [3.689, 10.391, 22.234], [7.263, 5.382, 19.925], [7.188, 6.51, 23.71], [1.939, 4.03, 21.949], [8.937, 0.301, 18.122], [7.217, 0.19, 20.108], [3.767, 9.976, 16.487], [5.431, 1.608, 19.658], [0.19, 3.7, 23.764], [6.03, 7.114, 14.564], [5.437, 7.806, 23.341], [0.187, 10.393, 22.235], [5.323, 5.672, 15.799], [7.186, 3.7, 23.766], [0.134, 2.676, 19.916], [0.187, 8.954, 23.764], [8.935, 1.306, 21.754], [3.641, 0.145, 20.022], [2.336, 6.789, 16.724], [4.099, 7.415, 16.028], [3.298, 2.269, 15.638], [8.863, 1.608, 19.642], [7.233, 9.438, 18.358], [8.937, 7.806, 23.341], [8.939, 6.557, 21.757], [3.689, 6.51, 23.713], [5.437, 2.554, 23.34], [5.435, 1.305, 21.754], [0.187, 1.26, 23.707], [1.909, 1.65, 19.654], [7.186, 8.951, 23.765], [9.046, 8.331, 18.129], [5.435, 6.553, 21.757], [0.245, 0.156, 20.05], [8.938, 2.555, 23.34], [1.937, 7.807, 23.344], [4.593, 4.349, 14.52], [8.799, 3.252, 18.253], [0.188, 5.145, 22.241], [5.439, 9.276, 21.948], [3.688, 5.144, 22.239], [7.188, 1.259, 23.711], [0.193, 9.528, 18.304], [7.188, 5.142, 22.239], [1.936, 6.557, 21.76], [1.938, 2.555, 23.336], [7.189, 10.393, 22.237], [3.687, 3.701, 23.764], [3.412, 5.079, 16.621], [3.861, 9.566, 18.476], [7.232, 7.92, 19.795], [7.663, 5.267, 10.376], [2.097, 0.936, 16.038], [7.125, 2.736, 19.9], [6.877, 8.818, 16.426], [4.542, 2.57, 11.469], [4.954, 9.054, 15.478], [9.544, 8.819, 14.273], [1.784, 4.057, 14.4], [7.631, 0.481, 10.342], [6.433, 10.184, 14.523], [10.433, 5.349, 20.139], [0.648, 2.073, 15.857], [7.055, 4.106, 18.511], [9.29, 5.708, 17.79], [5.452, 3.171, 18.167], [5.47, 5.663, 18.041], [8.551, 6.632, 15.325], [2.198, 8.332, 18.101], [2.044, 7.107, 19.836], [1.478, 6.414, 12.089]]}, "structure_after_r2SCAN": {"cell_angstrom": [10.5, 10.5, 29.0], "elements": "Si O O O O Si Si O O O Si O Si O O Si Si O Si Si O O O O O O O Si O O Si O O O O O O O Si O Si Si O O Si O Si O O O O Si O O O O Si O O O Si O O Si O O Si O O Si Si Si O O O O Hf O O Hf Hf O O O O O Hf O O O O O Hf O O O Hf O O O O O O Hf O O Hf Hf Hf O O O O O Hf O O Hf Hf Hf O O Hf O O Hf O O O O Hf Hf O O Hf O Hf O Hf Hf O Hf Hf O O Ti O Lu Ti O O Ti Ti O O O O O O Ti O O O O O Ti Lu", "tags": "11111010010010001101010101001101001111001001101010010010000111100101101111211121121112111212112221221111212212122111111222222121212211222212222211111111111111111111111", "positions_angstrom": [[9.577, 1.598, 12.386], [4.58, 4.302, 11.248], [0.476, 8.245, 11.193], [10.525, 0.3, 12.093], [8.223, 1.137, 13.148], [1.683, 9.349, 5.957], [9.79, 7.459, 10.246], [3.358, 4.165, 8.553], [4.925, 0.256, 5.715], [8.536, 8.463, 10.238], [9.61, 0.079, 6.142], [5.833, 0.377, 8.182], [0.459, 8.44, 14.882], [0.012, 7.313, 8.834], [5.95, 8.423, 5.385], [5.747, 9.278, 8.452], [7.925, 1.991, 10.024], [3.48, 6.47, 12.273], [7.364, 8.308, 6.23], [6.805, 0.336, 13.05], [2.105, 6.207, 7.801], [10.015, 4.24, 15.614], [8.967, 1.576, 5.964], [3.455, 2.505, 12.818], [4.511, 8.769, 7.506], [5.882, 9.02, 10.036], [7.072, 8.589, 7.813], [4.584, 9.181, 5.912], [2.491, 9.763, 11.778], [5.71, 1.172, 12.266], [1.116, 0.447, 8.262], [4.244, 9.13, 13.696], [8.209, 4.13, 6.654], [3.106, 8.949, 5.234], [0.733, 9.524, 16.061], [6.145, 6.332, 11.226], [6.829, 3.097, 10.453], [7.211, 9.342, 12.332], [8.014, 2.541, 6.886], [8.266, 6.064, 8.554], [7.322, 9.389, 10.692], [0.682, 6.831, 7.429], [0.907, 7.991, 6.351], [1.686, 8.308, 13.75], [4.576, 5.956, 11.179], [1.533, 2.036, 8.247], [2.743, 9.516, 13.341], [8.243, 2.182, 8.458], [1.619, 5.35, 10.327], [2.145, 10.183, 7.269], [6.48, 2.259, 6.478], [0.98, 9.836, 11.21], [10.131, 0.107, 7.699], [10.202, 5.732, 6.773], [9.252, 2.319, 10.961], [7.892, 6.78, 6.06], [8.597, 5.654, 7.004], [3.987, 2.076, 7.287], [8.492, 9.428, 5.822], [9.485, 6.156, 11.147], [3.4, 3.255, 14.245], [3.947, 6.358, 9.709], [10.263, 2.723, 13.344], [5.31, 1.259, 6.919], [0.48, 10.253, 5.263], [3.662, 1.991, 9.922], [3.064, 2.584, 8.485], [1.117, 10.369, 9.735], [0.707, 6.944, 15.52], [2.675, 5.5, 9.12], [8.796, 5.298, 16.025], [0.458, 3.2, 14.726], [1.992, 0.399, 17.829], [3.731, 2.62, 19.684], [1.977, 9.227, 21.723], [2.219, 0.276, 14.176], [7.693, 8.193, 14.411], [1.811, 5.74, 18.209], [8.976, 9.227, 21.722], [5.476, 6.826, 19.442], [0.166, 4.123, 18.305], [3.728, 8.901, 23.536], [5.31, 8.334, 18.098], [1.946, 3.178, 18.012], [7.294, 4.651, 16.276], [1.973, 1.254, 21.522], [9.077, 6.814, 19.364], [0.42, 7.879, 19.604], [3.785, 5.414, 19.865], [5.476, 3.975, 21.722], [3.676, 7.944, 19.835], [8.977, 3.979, 21.725], [3.737, 4.167, 18.263], [5.534, 0.218, 17.968], [3.726, 1.208, 23.476], [0.225, 6.46, 23.486], [3.728, 10.34, 22.005], [7.292, 5.324, 19.719], [7.227, 6.459, 23.481], [1.978, 3.979, 21.72], [8.987, 0.233, 17.907], [7.253, 0.137, 19.879], [3.8, 9.887, 16.292], [5.481, 1.541, 19.428], [0.229, 3.649, 23.535], [6.061, 7.055, 14.378], [5.476, 7.754, 23.112], [0.226, 10.342, 22.006], [5.376, 5.604, 15.604], [7.225, 3.649, 23.537], [0.169, 2.623, 19.67], [0.226, 8.902, 23.535], [8.974, 1.255, 21.525], [3.709, 0.09, 19.813], [2.381, 6.712, 16.51], [4.147, 7.326, 15.842], [3.392, 2.215, 15.528], [8.903, 1.556, 19.409], [7.302, 9.364, 18.127], [8.976, 7.755, 23.112], [8.978, 6.506, 21.528], [3.728, 6.459, 23.484], [5.476, 2.503, 23.111], [5.474, 1.254, 21.525], [0.226, 1.209, 23.478], [1.954, 1.607, 19.439], [7.225, 8.9, 23.536], [9.121, 8.271, 17.931], [5.474, 6.502, 21.528], [0.288, 0.11, 19.833], [8.977, 2.504, 23.111], [1.976, 7.756, 23.115], [4.677, 4.261, 14.348], [8.822, 3.186, 18.034], [0.227, 5.094, 22.012], [5.478, 9.225, 21.719], [3.727, 5.092, 22.01], [7.227, 1.208, 23.482], [0.255, 9.459, 18.117], [7.227, 5.091, 22.01], [1.975, 6.506, 21.531], [1.977, 2.504, 23.107], [7.228, 10.342, 22.008], [3.726, 3.65, 23.535], [3.466, 5.006, 16.419], [3.91, 9.505, 18.265], [7.28, 7.858, 19.566], [7.638, 5.212, 10.354], [2.218, 0.849, 15.882], [7.162, 2.682, 19.697], [6.983, 8.653, 16.236], [4.63, 2.532, 11.383], [5.038, 8.955, 15.315], [9.597, 8.746, 14.128], [1.856, 3.986, 14.299], [7.661, 0.42, 10.324], [6.476, 10.142, 14.48], [10.466, 5.278, 19.901], [0.736, 1.968, 15.723], [7.089, 4.049, 18.305], [9.293, 5.673, 17.578], [5.5, 3.091, 17.945], [5.52, 5.579, 17.841], [8.608, 6.469, 14.985], [2.257, 8.239, 17.89], [2.106, 7.032, 19.603], [1.453, 6.313, 12.102]]}, "run_times": ["melt and quench of 2 cells with the learned potential PET-MAD, 64 runs (167 atoms): 2,076 to 5,847 s each on 4 vCPUs (AMD EPYC, Intel Xeon).", "r²SCAN relaxation, 128 runs (167 atoms): 122 to 1,165 s each on 16 vCPUs (AMD EPYC, Intel Xeon).", "HSE06 single point, 4 runs (167 atoms): 754 to 1,381 s each on 16 vCPUs (Intel Xeon)."]}